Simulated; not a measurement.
{"formula": "Cs2PbCl4", "space_group": "I4/mmm", "property": "spin–orbit splittings at the band edges", "method": {"name": "r²SCAN with spin–orbit coupling", "program": "dft", "known_error": "In our tests on 11 semiconductors with no atom heavier than tellurium, r²SCAN's split-off energies were typically 5% under the measured ones (in Carrier and Wei, arXiv:cond-mat/0403409), while its gaps are usually too narrow, and its spin splittings have had only one test against measurement (Sakano et al., arXiv:1205.3005)."}, "notes": ["The bands, and so the gap, were made self-consistent with spin–orbit coupling, with no atom moved.", "The crystal has an inversion, which with time reversal keeps every level twofold, so no band's spins are split.", "Coordinates of k are in the reciprocal axes of the conventional cell.", "The remaining notes are on the crystal's structure and ground state.", "Without spin–orbit coupling, the gap in r²SCAN+rVV10 of a halide of Tl or Pb is typically about 10% too narrow.", "With spin–orbit coupling a gap in r²SCAN+rVV10 is usually too narrow, so it needn't be nearer the real one than the gap without."], "structure": {"cell": {"a": 5.591, "c": 17.233}, "sites": [["Cs", "4e", 0, 0, 0.3604], ["Pb", "2a", 0, 0, 0], ["Cl", "4c", 0, 0.5, 0], ["Cl", "4e", 0, 0, 0.1656]], "relaxed_in": "r²SCAN+rVV10", "starting_structure": "a calculated one, made by putting other elements into a structure from the Materials Project or the Crystallography Open Database and relaxing it with the learned potential PET-OMat"}, "values": {"r²SCAN_gap_without_the_coupling_eV": 2.91, "r²SCAN_gap_with_the_coupling_eV": 1.99, "valence_top_at": "zone-boundary point k = (0.5, 0.5, 0)", "conduction_bottom_at": "zone-boundary point k = (0.5, 0.5, 0)", "valence_spin_splitting_meV": 0, "valence_spin_splitting_coefficient_α_eV_Å": 0, "conduction_spin_splitting_meV": 0, "conduction_spin_splitting_coefficient_α_eV_Å": 0}, "ground_state": {"method": "r²SCAN+rVV10", "program": "dft", "energy_above_hull_meV_per_atom": 31, "magnetic_order": "none"}, "notes_on_the_results": {"notes": ["Without the coupling, the conduction edge at the zone-boundary point k = (0.5, 0.5, 0) has three levels within 1.04 eV. With it, the second pair of levels there lies 1.41 eV higher than the first, and the third 2.09 eV higher. The closest fit to one threefold level has a split-off energy of 1.59 eV. That doesn't count as a value, since levels so far apart may be unrelated, and fit by chance.", "Without the coupling, the valence edge isn't a threefold level that lies clear of the other bands, so it gets no split-off energy."]}, "run_times": {"this_property": ["r²SCAN single point, 2 runs (7 atoms): 5 s (32 k-points) and 17 s (147 k-points) on 4 vCPUs (Intel Xeon).", "r²SCAN single point with band energies, 2 runs (7 atoms, 32 k-points): 18 s (bands at 16 k-points) and 24 s (bands at 51 k-points) on 4 vCPUs (Intel Xeon).", "r²SCAN+SOC single point with band energies (7 atoms, 32 k-points, with a search for the band edges over many further k-points): 12 s on 16 vCPUs (Intel Xeon).", "Together these used 7.5 vCPU-minutes."]}}